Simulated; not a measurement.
{"formula": "Rb2KPdO2", "space_group": "Pnnm", "property": "a calculation that gave no result", "of": {"calculation": "a calculation of field gradients", "settings": {"element": "K", "spin_orbit": false}}, "method": {"name": "a calculation of field gradients, for the crystal as relaxed in r²SCAN+rVV10", "program": "dft"}, "notes": ["The remaining notes are on the crystal's structure and ground state.", "Without a U, the gap in r²SCAN+rVV10 of a compound with moments on an open d shell can be several times too narrow.", "r²SCAN+rVV10 can choose the wrong magnetic order, or give one to a crystal that really has none."], "caution": "The crystal's structure or ground state is in some doubt; see the notes after the results.", "structure": {"cell": {"a": 5.994, "b": 10.816, "c": 4.311}, "sites": [["Rb", "4g", 0.3793, 0.2393, 0], ["K", "2a", 0, 0, 0], ["Pd", "2c", 0, 0.5, 0], ["O", "4g", 0.2644, 0.6045, 0]], "relaxed_in": "r²SCAN+rVV10", "starting_structure": "a calculated one from the Alexandria database"}, "ground_state": {"method": "r²SCAN+rVV10", "program": "dft", "energy_above_hull_meV_per_atom": 85, "magnetic_order": "antiferromagnetic"}, "notes_on_the_results": {"notes": ["The electrons settled in another state when they were calculated again.", "The remaining notes are on the crystal's structure and ground state.", "A non-collinear magnetic order, of which none was calculated, is likely to be lower."]}, "run_times": {"this_calculation": ["r²SCAN+rVV10 single point with electric field gradients (24 atoms, 96 k-points, spin-polarised): 69 s on 16 vCPUs (Intel Xeon)."]}}